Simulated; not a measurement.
{"formula": "Ta4W3Ir", "space_group": "Pmmm", "property": "Bader charges", "method": {"name": "r²SCAN, with Bader's analysis of the density", "program": "our DFT code", "known_error": "In our tests on over 100 crystals, our DFT code's and VASP's mean charges of an element differed by 0.01 e in the median, and by about 0.3 e at most, in perchlorates, where our DFT code's match a calculation with all the electrons."}, "notes": ["Sites are numbered by element in the order of the structure's list, and are given only where an element's atoms differ by 0.05 e or more.", "A Bader charge is not an oxidation state: in a salt it's usually smaller, and in an alloy it also counts how the atoms share the space.", "Our own script averages the atoms' charges, and gives any maximum of the density on a bond between two like atoms of a non-metal or metalloid to those atoms.", "Electrons between the atoms, as in an electride, count as an atom's unless the density has a maximum there.", "The values leave out spin–orbit coupling."], "values": {"mean_charges_e": {"Ta": 0.93, "W": -0.66, "Ir": -1.72}, "charges_of_unlike_sites_e": {"Ta1": 0.78, "Ta2": 1.09, "Ta3": 0.92, "W1": -0.74, "W2": -0.62}, "mean_basin_volumes_Å3": {"Ta": 14.1, "W": 18.6, "Ir": 20.9}}, "structure": {"cell": {"a": 3.239, "b": 4.54, "c": 9.04}, "sites": [["Ta", "1a", 0, 0, 0], ["Ta", "1c", 0, 0, 0.5], ["Ta", "2r", 0, 0.5, 0.25], ["W", "1f", 0.5, 0.5, 0], ["W", "2s", 0.5, 0, 0.2543], ["Ir", "1h", 0.5, 0.5, 0.5]], "relaxed_in": "r²SCAN", "starting_structure": "a calculated one from the Alexandria database"}, "ground_state": {"method": "r²SCAN", "program": "our DFT code", "energy_above_hull_meV_per_atom": 49, "magnetic_order": "none"}, "run_times": {"this_property": ["Our DFT code, r²SCAN single point with Bader charges (8 atoms, 640 k-points): 44 s on 4 vCPUs (AMD EPYC)."]}}